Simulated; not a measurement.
{"formula": "Lu3Au3Sb4", "space_group": "I-43d", "property": "Mössbauer parameters", "of": {"nucleus": "197Au"}, "method": {"name": "r²SCAN", "program": "dft", "known_error": "Those of linear gold(I) were 11 to 38% too small, and those of square-planar gold(III) up to 1.9 mm/s off, most of all where the measured one is near zero."}, "notes": ["Spin–orbit coupling is left out, which can move the gradients at and beside Lu, Au and Sb. In our tests it moved some heavy elements' by next to nothing, and Bi's in Bi₂Se₃ by over half.", "The line was fitted to shifts from −1.47 to +2.45 mm/s, so one outside that range may be further off."], "caution": "The crystal's structure or ground state is in some doubt; see the notes after the results.", "values": {"sites": {"Au": {"isomer_shift_mm_per_s": null, "quadrupole_splitting_mm_per_s": 0.22, "Vzz_1e21_V_per_m2": 2.04, "asymmetry": 0, "Vzz_axis": "along ⟨100⟩"}}}, "structure": {"cell": {"a": 9.793}, "sites": [["Lu", "12a", 0.375, 0, 0.25], ["Au", "12b", 0.875, 0, 0.25], ["Sb", "16c", 0.0888, 0.0888, 0.0888]], "relaxed_in": "r²SCAN", "starting_structure": "a calculated one from the Materials Project"}, "ground_state": {"method": "r²SCAN", "program": "dft", "energy_above_hull_meV_per_atom": 0, "magnetic_order": "none"}, "notes_on_the_results": {"notes": ["The parameters are for atoms at rest. Velocities are for the γ ray of 77.3 keV. The splitting has the sign of eQVzz, for the ground level's tabulated quadrupole moment Q of +547 mb (Stone, IAEA, INDC(NDS)-0833, 2021).", "At Au the isomer shift comes out as +3.54 mm/s.", "By Löwdin's projections in the DFT code, Au's d orbitals hold 9.56 electrons, and dxy + dx²−y² − (dxz + dyz)/2 − dz² is +0.03, with z along the axis of Vzz. These counts move charge from anions to cations, so they compare only between sites with like neighbours, and to about 0.03 electron. A positive imbalance makes Vzz more positive, but uneven p orbitals, which aren't counted, often outweigh it.", "The isomer shift is against a source in Pt, from the density at the nucleus by a straight line that is fitted to the measured shifts of 12 sites. It misses those by nearly a fifth of their range, so the shift isn't given as a value.", "The remaining notes are on the crystal's structure and ground state.", "Without spin–orbit coupling, a narrow gap in r²SCAN of a compound of Sb, Te, Hg or Tl can be too wide as well as too narrow."]}, "run_times": {"this_property": ["r²SCAN single point with electric field gradients (20 atoms, 5×5×5 k-mesh): 24 s on 4 vCPUs (Intel Xeon).", "r²SCAN single point (20 atoms, 5×5×5 k-mesh): 53 s on 4 vCPUs (AMD EPYC).", "Together these used 5.1 vCPU-minutes."]}}